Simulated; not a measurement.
{"material": "amorphous SiO₂/largely crystalline HfO₂ with an oxide layer of 75% Sc and 25% C", "family": "dipole layers between amorphous silica and largely crystalline hafnia", "design": {"dopant": "Sc", "codopant": "C", "share": 25}, "added_cations_1e14_per_cm2": {"C": 1.81, "Sc": 5.44}, "method": "Learned potentials made this structure. NEP89 quenched the two films, and PET-MAD relaxed them, and then, with every mass set to 25 u, melted the middle of the stack at 5000 K, held it at 3200 K for 4.5 ps, cooled it to 1400 K in 9 ps and then to 100 K, and relaxed it. r²SCAN at 500 eV (PAW, Γ point, dipole correction) then relaxed it for up to 12 steps, towards 0.12 eV/Å. Atoms tagged 0 stayed where the potentials put them, and those tagged 2 moved as one body. The undoped stacks' and crystalline oxides' values were calculated beforehand in the DFT code, with the same PAW files. A threshold shift is the vacuum step of a blank, which is the same stack with a layer of HfO₂, less this stack's. In trials with C alone, no chain of bonds joined the silica to the hafnia in 12 of 16 cells. The shift of such a cell is that of two separate faces with the oxide between them, and not of a bonded gate stack. About half of the carbon was free CO₂.", "check_against_measurements": "This method missed its check: for six elements, differences between mean shifts were 0.32 V off, where 0.25 was allowed and predicting no change gives 0.44. That supports a large change's direction, and not its size. The other quantities are unchecked. No measured shift was compared for C. Measured with Sc alone, in other stacks: −0.05 V for a whole film of its oxide, with fixed charge taken out (Adachi et al., ECS Transactions 11(4), 157, 2007).", "limits": "There is no silicon channel, gate metal or fixed charge, and the layer was put at the interface by hand. The potentials have no explicit long-range electrostatics. PET-MAD's energies favour large dipoles more than r²SCAN's do, so it probably exaggerates differences between layers. The slab's free faces can set its gap. The melt's height is fixed by an assumed volume for each oxide, which the added thickness mostly repeats.", "note": "This is one small glass. Its step scatters from glass to glass by 0.6 to 1.2 V, depending on the layer, so only the mean of many is a prediction. A state's shares are as the DFT code divides it among the atoms, and another division would give other shares.", "zero_of_the_shifts": "The blank only adds HfO₂ to HfO₂, which should shift nothing, yet its vacuum step lies 0.26 ± 0.05 V from that of the stack with no layer, for an unknown cause. So the zero of these shifts is unsure by about that much, and those from the blank were mostly more negative than the measured ones. This layer's mean shift is negative from the blank and positive from the stack with no layer, so the calculation doesn't show which way it moves a threshold.", "threshold_shift_of_all_cells_V": {"mean": -0.112, "standard_error": 0.085, "cells": 128, "mean_from_the_stack_with_no_layer": 0.152}, "r2SCAN": {"vacuum_step_hafnia_less_silica_eV": -1.073, "slab_gap_eV": 4.35, "highest_filled_state_shares": {"Si": 0.0, "O": 0.95, "Hf": 0.05, "Sc": 0.0, "C": 0.0}, "lowest_empty_state_shares": {"Si": 0.0, "O": 0.32, "Hf": 0.33, "Sc": 0.32, "C": 0.02}, "threshold_shift_V": -0.4, "largest_force_left_eV_per_angstrom": 0.079, "dopants": {"C": {"effective_coordination_number": 2.49, "oxygen_bond_angstrom": 1.222, "share_of_its_oxygens_on_Si": 0.0, "share_of_its_oxygens_on_Hf": 0.4}, "Sc": {"effective_coordination_number": 5.28, "oxygen_bond_angstrom": 2.083, "share_of_its_oxygens_on_Si": 0.16, "share_of_its_oxygens_on_Hf": 0.84}}, "Si_O_Si_bridges": 44, "oxygens_on_one_Si": 8, "O_O_bonds": 0}, "structure_from_the_learned_potentials": {"cell_angstrom": [10.5, 10.5, 29.0], "elements": "Si Si O O O O O Si O O Si O O O Si O O O Si O O Si Si O O O O Si O O O O Si O Si O Si O Si O O O O O Si O Si Si Si O O Si Si O O O O O O Si O O O O O Si O Si Si O Si O O O O Hf O Hf Hf Hf O O O O O O Hf Hf Hf O O O Hf Hf Hf O O O O O Hf O O O O Hf Hf O O Hf O Hf O O O Hf Hf O O O Hf Hf O O Hf O Hf Hf O Hf O Hf O O O O O O O O O O O O Sc O O O O Sc O O Sc Sc C Sc O O O Sc O O O O C", "tags": "000111010100000011001001000110110001111011011111100000000101101100010110222122122112112112122112112122221111222212121212121111222122111111112222111111111111111111111", "positions_angstrom": [[7.484, 8.54, 6.201], [7.099, 0.85, 6.189], [1.597, 6.34, 5.858], [5.509, 10.268, 12.005], [5.361, 4.67, 12.093], [8.076, 0.649, 11.552], [4.735, 9.194, 8.867], [8.432, 7.597, 11.998], [6.748, 2.186, 5.323], [0.172, 0.826, 11.387], [2.865, 2.581, 6.326], [6.34, 3.605, 7.433], [8.898, 7.745, 6.247], [1.711, 3.65, 5.889], [1.023, 4.974, 6.5], [5.766, 0.5, 7.089], [0.872, 7.041, 10.902], [4.876, 6.192, 14.199], [5.43, 6.338, 5.964], [4.28, 2.982, 5.686], [6.2, 2.321, 11.295], [6.027, 9.98, 8.339], [9.657, 0.68, 8.019], [1.575, 3.197, 10.009], [5.428, 6.012, 7.579], [2.886, 7.628, 7.815], [1.308, 4.886, 8.102], [2.021, 8.085, 11.513], [8.801, 6.817, 10.613], [9.919, 5.189, 6.308], [6.526, 0.343, 9.585], [7.065, 4.779, 14.115], [6.574, 5.019, 8.216], [10.076, 2.051, 8.814], [5.82, 3.424, 5.892], [2.739, 1.045, 10.446], [6.509, 0.734, 11.16], [7.364, 6.92, 15.645], [8.126, 5.944, 14.593], [6.456, 7.503, 5.535], [9.231, 5.348, 15.671], [10.015, 4.786, 9.795], [7.07, 8.876, 7.749], [8.844, 6.716, 13.337], [5.564, 3.719, 10.812], [6.434, 4.636, 9.773], [5.463, 4.749, 13.714], [1.757, 0.658, 11.76], [9.391, 10.4, 10.994], [3.097, 2.569, 7.925], [2.08, 8.963, 5.729], [1.762, 10.338, 6.56], [2.645, 7.499, 6.211], [8.332, 1.097, 7.209], [2.472, 10.2, 8.003], [7.482, 9.965, 5.389], [10.321, 6.966, 8.259], [2.797, 8.54, 10.204], [4.007, 6.961, 5.521], [10.193, 6.443, 9.864], [1.742, 9.561, 12.165], [2.395, 1.121, 5.805], [9.44, 10.195, 9.334], [4.167, 3.324, 10.115], [0.201, 0.15, 6.889], [9.241, 6.435, 7.138], [7.943, 5.784, 7.829], [0.395, 3.65, 9.035], [3.154, 8.936, 8.737], [9.319, 8.97, 11.804], [2.941, 2.446, 9.578], [5.884, 4.93, 5.237], [5.659, 4.258, 21.747], [5.662, 7.759, 21.74], [8.187, 0.765, 21.941], [10.32, 7.531, 19.537], [8.184, 7.763, 21.938], [4.403, 0.758, 23.324], [5.604, 0.99, 19.608], [9.652, 4.261, 23.336], [2.933, 7.755, 21.931], [9.66, 5.583, 18.967], [6.987, 6.08, 20.172], [0.412, 0.771, 21.743], [6.021, 6.173, 17.906], [1.433, 5.976, 20.112], [4.404, 4.256, 23.33], [5.898, 4.469, 19.439], [0.124, 0.629, 19.72], [5.693, 2.51, 23.704], [4.495, 3.566, 14.296], [0.408, 4.259, 21.753], [9.653, 7.762, 23.325], [5.09, 8.468, 12.801], [0.436, 4.136, 19.572], [3.253, 2.504, 23.759], [8.784, 7.767, 18.175], [9.603, 2.445, 19.939], [0.444, 9.513, 23.687], [10.172, 3.116, 17.54], [1.821, 9.509, 22.22], [0.411, 7.757, 21.742], [2.937, 0.762, 21.934], [3.254, 9.506, 23.745], [2.027, 4.891, 15.008], [8.293, 2.398, 18.429], [2.82, 6.245, 18.479], [6.187, 8.674, 17.717], [8.503, 6.017, 23.758], [9.656, 0.763, 23.328], [5.664, 0.769, 21.745], [1.817, 2.509, 22.233], [6.626, 9.536, 20.053], [5.692, 9.51, 23.692], [3.811, 8.083, 19.095], [7.069, 6.011, 22.229], [2.588, 2.945, 14.454], [8.184, 4.262, 21.95], [2.483, 2.111, 16.284], [3.254, 6.012, 23.756], [5.729, 7.615, 19.455], [7.071, 9.513, 22.228], [1.716, 2.494, 20.04], [4.986, 8.731, 14.664], [0.43, 1.372, 16.429], [4.294, 5.672, 19.666], [4.402, 7.756, 23.319], [1.816, 6.006, 22.232], [8.506, 9.512, 23.756], [2.588, 9.469, 18.376], [0.443, 6.013, 23.704], [7.069, 2.513, 22.235], [2.486, 9.464, 16.312], [6.929, 2.585, 20.109], [4.656, 2.857, 19.023], [9.37, 0.678, 17.699], [3.907, 0.441, 18.743], [3.546, 6.724, 16.623], [9.491, 9.501, 19.809], [2.23, 1.561, 13.024], [8.505, 2.511, 23.763], [5.692, 6.01, 23.696], [0.445, 2.508, 23.707], [2.933, 4.258, 21.947], [8.063, 6.003, 17.525], [0.558, 10.084, 15.404], [1.449, 8.11, 14.887], [1.285, 7.748, 18.205], [1.876, 4.435, 18.024], [0.424, 4.436, 16.166], [9.957, 4.017, 12.421], [3.136, 7.47, 12.548], [2.939, 6.641, 14.71], [2.89, 2.323, 18.346], [0.594, 4.148, 12.434], [5.518, 7.489, 16.211], [7.372, 4.066, 17.964], [0.425, 2.787, 14.996], [6.897, 0.943, 18.12], [7.937, 9.594, 18.34], [1.593, 9.644, 20.118], [1.394, 0.737, 18.116], [6.834, 7.799, 12.166], [1.757, 4.278, 12.495], [1.497, 9.193, 15.523]]}, "structure_after_r2SCAN": {"cell_angstrom": [10.5, 10.5, 29.0], "elements": "Si Si O O O O O Si O O Si O O O Si O O O Si O O Si Si O O O O Si O O O O Si O Si O Si O Si O O O O O Si O Si Si Si O O Si Si O O O O O O Si O O O O O Si O Si Si O Si O O O O Hf O Hf Hf Hf O O O O O O Hf Hf Hf O O O Hf Hf Hf O O O O O Hf O O O O Hf Hf O O Hf O Hf O O O Hf Hf O O O Hf Hf O O Hf O Hf Hf O Hf O Hf O O O O O O O O O O O O Sc O O O O Sc O O Sc Sc C Sc O O O Sc O O O O C", "tags": "000111010100000011001001000110110001111011011111100000000101101100010110222122122112112112122112112122221111222212121212121111222122111111112222111111111111111111111", "positions_angstrom": [[7.484, 8.54, 6.201], [7.099, 0.85, 6.189], [1.597, 6.34, 5.858], [5.455, 10.332, 11.907], [5.312, 4.777, 11.98], [8.057, 0.657, 11.536], [4.735, 9.194, 8.867], [8.396, 7.636, 11.864], [6.748, 2.186, 5.323], [0.136, 0.874, 11.338], [2.865, 2.581, 6.326], [6.34, 3.605, 7.433], [8.898, 7.745, 6.247], [1.711, 3.65, 5.889], [1.023, 4.974, 6.5], [5.766, 0.5, 7.089], [0.814, 7.073, 10.872], [4.865, 6.369, 14.014], [5.43, 6.338, 5.964], [4.28, 2.982, 5.686], [6.219, 2.371, 11.301], [6.027, 9.98, 8.339], [9.657, 0.68, 8.019], [1.595, 3.201, 10.007], [5.428, 6.012, 7.579], [2.886, 7.628, 7.815], [1.308, 4.886, 8.102], [1.945, 8.12, 11.465], [8.742, 6.859, 10.477], [9.919, 5.189, 6.308], [6.533, 0.389, 9.548], [6.987, 4.864, 14.025], [6.574, 5.019, 8.216], [10.076, 2.051, 8.814], [5.82, 3.424, 5.892], [2.72, 1.016, 10.36], [6.5, 0.785, 11.122], [7.351, 7.106, 15.379], [8.073, 6.032, 14.413], [6.456, 7.503, 5.535], [9.174, 5.47, 15.493], [10.023, 4.778, 9.822], [7.07, 8.876, 7.749], [8.833, 6.689, 13.132], [5.566, 3.743, 10.782], [6.464, 4.635, 9.759], [5.403, 4.89, 13.593], [1.724, 0.69, 11.667], [9.37, 10.423, 10.962], [3.097, 2.569, 7.925], [2.08, 8.963, 5.729], [1.762, 10.338, 6.56], [2.645, 7.499, 6.211], [8.332, 1.097, 7.209], [2.472, 10.2, 8.003], [7.482, 9.965, 5.389], [10.321, 6.966, 8.259], [2.78, 8.543, 10.19], [4.007, 6.961, 5.521], [10.169, 6.441, 9.84], [1.693, 9.603, 12.098], [2.395, 1.121, 5.805], [9.427, 10.189, 9.314], [4.177, 3.306, 10.099], [0.201, 0.15, 6.889], [9.241, 6.435, 7.138], [7.943, 5.784, 7.829], [0.409, 3.652, 9.046], [3.154, 8.936, 8.737], [9.319, 8.985, 11.738], [2.946, 2.443, 9.559], [5.884, 4.93, 5.237], [5.682, 4.495, 21.399], [5.684, 7.995, 21.392], [8.209, 1.002, 21.593], [10.332, 7.767, 19.21], [8.206, 8.0, 21.59], [4.425, 0.995, 22.976], [5.596, 1.218, 19.26], [9.675, 4.497, 22.988], [2.955, 7.992, 21.583], [9.676, 5.809, 18.64], [7.022, 6.309, 19.815], [0.434, 1.008, 21.395], [5.976, 6.362, 17.605], [1.429, 6.205, 19.784], [4.426, 4.493, 22.982], [5.877, 4.692, 19.12], [0.114, 0.851, 19.395], [5.715, 2.747, 23.356], [4.408, 3.735, 14.154], [0.431, 4.495, 21.405], [9.675, 7.998, 22.977], [5.036, 8.516, 12.634], [0.423, 4.344, 19.245], [3.276, 2.741, 23.411], [8.821, 8.004, 17.844], [9.585, 2.665, 19.636], [0.467, 9.75, 23.339], [10.189, 3.308, 17.282], [1.843, 9.746, 21.872], [0.433, 7.994, 21.394], [2.959, 0.998, 21.586], [3.276, 9.743, 23.397], [1.949, 5.077, 14.667], [8.277, 2.626, 18.115], [2.814, 6.474, 18.213], [6.212, 8.86, 17.404], [8.525, 6.253, 23.41], [9.678, 0.999, 22.98], [5.686, 1.005, 21.397], [1.839, 2.745, 21.885], [6.623, 9.772, 19.714], [5.714, 9.746, 23.344], [3.817, 8.327, 18.745], [7.091, 6.248, 21.882], [2.484, 3.138, 14.17], [8.206, 4.498, 21.602], [2.412, 2.326, 15.975], [3.276, 6.248, 23.408], [5.72, 7.841, 19.15], [7.094, 9.75, 21.88], [1.718, 2.724, 19.694], [4.915, 8.904, 14.45], [0.374, 1.535, 16.121], [4.302, 5.932, 19.396], [4.424, 7.992, 22.972], [1.839, 6.242, 21.884], [8.528, 9.749, 23.408], [2.584, 9.7, 18.022], [0.465, 6.25, 23.356], [7.091, 2.749, 21.887], [2.405, 9.659, 15.964], [6.925, 2.806, 19.771], [4.652, 3.092, 18.677], [9.349, 0.891, 17.389], [3.906, 0.677, 18.376], [3.517, 6.913, 16.364], [9.488, 9.729, 19.494], [2.228, 1.632, 12.873], [8.527, 2.748, 23.416], [5.715, 6.247, 23.348], [0.467, 2.745, 23.359], [2.955, 4.494, 21.599], [8.049, 6.233, 17.282], [0.447, 10.237, 15.095], [1.315, 8.23, 14.657], [1.287, 7.978, 17.884], [1.868, 4.669, 17.692], [0.414, 4.631, 15.923], [9.114, 3.571, 12.399], [3.072, 7.498, 12.465], [2.867, 6.808, 14.497], [2.881, 2.545, 18.004], [-0.264, 3.832, 12.409], [5.49, 7.645, 15.949], [7.372, 4.292, 17.661], [0.338, 2.973, 14.743], [6.885, 1.17, 17.786], [7.932, 9.808, 17.999], [1.606, 9.874, 19.771], [1.378, 0.948, 17.788], [6.813, 7.877, 12.037], [0.868, 4.131, 12.396], [1.386, 9.35, 15.225]]}, "run_times": ["melt and quench of 2 cells with the learned potential PET-MAD, 64 runs (165 atoms): 2,082 to 5,912 s each on 4 vCPUs (AMD EPYC, Intel Xeon).", "r²SCAN relaxation, 128 runs (165 atoms): 123 to 1,053 s each on 16 vCPUs (AMD EPYC, Intel Xeon).", "HSE06 single point, 4 runs (165 atoms): 531 to 640 s each on 16 vCPUs (AMD EPYC, Intel Xeon)."]}